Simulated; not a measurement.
{"formula": "La4AuAsS2", "space_group": "P2/m", "property": "relaxed structure and formation energy", "method": {"name": "r²SCAN+rVV10", "program": "dft"}, "notes": ["A learned potential took the relaxation's first steps, and DFT finished it. No distortion of lower symmetry was looked for, except any that an order of spins or orbitals brings, so the crystal may be unstable against one.", "The values with spin–orbit coupling rest on a further run, with no atom moved. All the others leave it out.", "The hull is built from a list of measured and predicted phases of these elements, in the same method. Most of those were relaxed by a learned potential and then loosely by DFT, which in a few left the potential's cell as it was.", "In our tests the cohesive energies of 22 transition metals missed by 0.4 eV per atom on average, and a compound carries its elements' errors in proportion.", "The states at the Fermi level are averaged over about 0.1 eV.", "A label such as La1 counts that element's sites, in the structure's order.", "Our list of phases has no other structure of this formula, so none was compared."], "values": {"formation_energy_eV_per_atom": -1.844, "energy_above_hull_meV_per_atom": 79, "cohesive_energy_eV_per_atom": 5.59, "band_gap_eV": 0.0, "states_at_fermi_level_per_eV_per_atom": 0.67, "unenhanced_sommerfeld_coefficient_mJ_per_K2_per_mol_of_atoms": 1.59, "density_g_per_cm3": 6.75, "volume_Å3_per_atom": 27.4, "magnetic_order": "none", "formation_energy_with_spin_orbit_eV_per_atom": -1.852, "band_gap_with_spin_orbit_eV": 0.0, "states_at_fermi_level_with_spin_orbit_per_eV_per_atom": 0.69, "dimensions_of_bonding": 3, "is_polar": false, "nearest_neighbours_Å": {"La–S": 2.94, "La–As": 3.03, "La–Au": 3.07}, "neighbours": {"La1": "3 S (1 at 2.94 and 2 at 3.00 Å), 2 As at 3.04 Å and 1 Au at 3.07 Å", "La2": "3 S (2 at 2.95 and 1 at 2.99 Å), 1 As at 3.03 Å and 2 Au at 3.09 Å [LaS₃As, with angles of 91, 92 and 176°]", "Au": "6 La (2 at 3.07 and 4 at 3.09 Å) [octahedron, angles 87 to 93°]", "As": "6 La (2 at 3.03 and 4 at 3.04 Å)", "S1": "6 La (2 at 2.99 and 4 at 3.00 Å)", "S2": "6 La (2 at 2.94 and 4 at 2.95 Å)"}, "lowest_mixture_of_other_formulas": [{"formula": "La3AsS2", "space_group": "Immm", "share_of_atoms": 0.75, "formation_energy_eV_per_atom": -2.275, "structure_is_from": "Alexandria"}, {"formula": "LaAu", "space_group": "Cmcm", "share_of_atoms": 0.25, "formation_energy_eV_per_atom": -0.87, "structure_is_from": "the Materials Project"}], "energy_above_that_mixture_meV_per_atom": 79}, "structure": {"cell": {"a": 7.389, "b": 4.242, "c": 7.393, "beta": 108.93}, "sites": [["La", "2m", 0.2527, 0, 0.7419], ["La", "2n", 0.2592, 0.5, 0.2628], ["Au", "1a", 0, 0, 0], ["As", "1e", 0.5, 0.5, 0], ["S", "1f", 0, 0.5, 0.5], ["S", "1g", 0.5, 0, 0.5]], "relaxed_in": "r²SCAN+rVV10", "before_relaxation": {"source": "a calculated one from the Alexandria database", "space_group": "P2/m", "cell": {"a": 7.406, "b": 4.257, "c": 7.434, "beta": 109}, "sites": [["La", "2m", 0.2536, 0, 0.7396], ["La", "2n", 0.2617, 0.5, 0.2657], ["Au", "1a", 0, 0, 0], ["As", "1e", 0.5, 0.5, 0], ["S", "1f", 0, 0.5, 0.5], ["S", "1g", 0.5, 0, 0.5]]}}, "notes_on_the_results": {"notes": ["Through its 2 As and 3 S, La1 shares edges with 8 La, and corners with 9 La (La–S/As–La 92 to 180°). Through its 1 As and 3 S, La2 shares edges with 5 La, and corners with 10 La (La–S/As–La 92 to 180°). That count leaves out Au.", "The formation energy is relative to double hcp La, fcc Au, grey As and orthorhombic S₈.", "No lower state came from starting with parallel or opposed spins."], "on_the_method": {"known_error": "On compounds with a large volume per atom in our tests, it missed measured formation enthalpies by 0.06 eV per atom and volumes by 1.7% on average. Its competing phases and elements may have used any of our builds. Put on one zero, their energies agreed within 0.13 meV per atom in nine of ten, but about one magnetic run in fifty ended in another state."}}, "run_times": {"relaxation_and_ground_state": ["The learned potential PET-MAD, first guess at the structure, which DFT may not use (8 atoms): 14 s on 4 vCPUs (AMD EPYC).", "r²SCAN+rVV10 single point, 3 runs (8 atoms): from 11 s (144 k-points, light settings) to 19 s (48 k-points, spin-polarised) on 4 vCPUs (AMD EPYC), summing to 41 s.", "r²SCAN+rVV10 single point, 9 runs: from 10 s (8 atoms, 144 k-points, spin-polarised, light settings) to 19 s (16 atoms, 72 k-points, spin-polarised, light settings) on 16 vCPUs (AMD EPYC), summing to 2.1 min.", "r²SCAN+rVV10 relaxation (8 atoms, 168 k-points, 5 steps): 11 s on 16 vCPUs (AMD EPYC).", "r²SCAN+rVV10 single point with band energies (8 atoms, 224 k-points, bands at 311 k-points): 17 s on 16 vCPUs (AMD EPYC).", "r²SCAN+rVV10 single point with density of states (8 atoms, 80 k-points, 640-point k-mesh for the density of states): 12 s on 16 vCPUs (AMD EPYC).", "r²SCAN+rVV10+SOC single point with density of states (8 atoms, 80 k-points, 640-point k-mesh for the density of states): 45 s on 16 vCPUs (AMD EPYC).", "Together these used 60 vCPU-minutes."]}}